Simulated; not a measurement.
{"material": "Hf0.5Zr0.5O2 with Y on 3.12% of the cation sites, Sc on 3.12% of the cation sites and compensating vacancies on 1.56% of the O sites, stress-free", "series": ["Hf0.5Zr0.5O2 with 1 X on cation sites, 1 Sc on cation sites and 1 anion vacancy, in a cell of 32 formula units, stress-free: the element X changes", "Hf0.5Zr0.5O2 with 1 Y on cation sites, 1 X on cation sites and 1 anion vacancy, in a cell of 32 formula units, stress-free: the element X changes", "Fluorite oxides with 1 Y on cation sites, 1 Sc on cation sites and 1 anion vacancy, in a cell of 32 formula units, stress-free: the host changes", "Hf0.5Zr0.5O2 with n Y on cation sites, n Sc on cation sites and n anion vacancies, in a cell of 32 formula units, stress-free: the number n changes"], "method": "Plane-wave PAW DFT in our DFT code, with static nuclei, in a neutral periodic cell of 32 formula units, Hf15Zr15YScO63. Structures were searched with the learned potential PET-MAD, which also proposed the steps, and relaxed on r²SCAN+rVV10's forces at the k-point (¼, ¼, ¼). Values in r²SCAN, PBEsol and LDA are each relaxed again in that functional, on its own lattice, and HSE06's are single points on the r²SCAN+rVV10 structures. Energies, gaps and charges are taken on four k-points that include Γ, after a search for lower electronic states, which also tries spin in the main method, and in the others if the gap is narrow. A gap is between the last filled and the first empty level there, a defect's included. The smooth cutoff is centred at 570 eV, or 510 eV in HSE06. The cell's edges are free and its angles held, but for the monoclinic phase's own. The polar phase's long axis is a, its polar and spacer layers alternate along b, and its polar axis is c. Space groups are those of the pure oxides. Each phase was tested for a plateau by relaxing its atoms further, towards 0.001 eV/Å, and then its cell if they moved, and any fall of over 0.5 meV per formula unit was kept. The cations are in one fixed quasi-random arrangement. Coordinations are Hoppe's effective ones, with their weighted bond lengths. PET-MAD tried each compensating vacancy or guest anion on each site in turn, separately in each stress-free phase. The search for the tetragonal phase leans against forms in which Hf and Zr lose their eighth bond, and of two searches for a sevenfold phase, one that keeps it whole is preferred to one that half collapses. Two cells' levels are lined up by the mean electrostatic potential at their O atoms. There is no vibrational, surface or interface energy.", "known_errors": ["The checks against measurements give mean differences, for r²SCAN+rVV10 unless another method is named. Our marks were set beforehand. A value's is in brackets, and changes between compositions or stresses have to be within 50% of their size, with 80% going the right way.", "The polar phase's lattice constants, against measured ones of HfO2 with Ce, Y or Zr and of ZrO2: 0.6% off on 16 values (mark 1%). This met our marks.", "The HSE06 gap, against a film of Hf0.5Zr0.5O2: 6% too high on 1 value (mark 10%). This met our marks.", "The tetragonal phase's energy over the monoclinic's at 0 K, against the heats of that change in hot HfO2 and ZrO2: 28% too high on 2 values (mark 30%); the change is 98% off. This missed our marks.", "Whether the dopants with which one lab found a high remanent polarisation (Y, La, Sr, Ba, Nd, Sm and Er) favour polar over monoclinic HfO2, at 6.25%, more than those with a low one (Al, Ga, In, Mg, Co and Ni): 42 of 42 pairs go the right way. This met our marks. The order within either group wasn't tested.", "Which way HfO2's phases move with more Y, Sr, Ba, Mg or Ce, against experiment: 5 of 6 go the right way. This met our marks. The wrong one is Mg's.", "Other dopants weren't checked, nor the effects of vacancies or strain.", "VASP's r²SCAN+rVV10 differs by 6% on 23 energies (of 36 meV per formula unit on average).", "In undoped crystals, on 33 energies (of 47 meV per formula unit on average), the differences from the RPA are 6% for r²SCAN+rVV10, 33% for r²SCAN, 13% for PBEsol, 35% for LDA and 50% for HSE06.", "A doped cell's stress-free phases are searched twice, the second time harder. So a lower form may remain.", "Another quasi-random arrangement of the dopants changed 84 energies between phases by 24% on average, and 28 meV per formula unit at most."], "energy_over_the_polar_phase_meV_per_formula_unit": {"monoclinic (P2₁/c)": {"r²SCAN+rVV10": -33.9, "r²SCAN": -49.5, "PBEsol": -50.3, "LDA": -38.3, "HSE06": -59.9, "methods_agree_on_the_sign": "yes"}, "antipolar orthorhombic (Pbca)": {"r²SCAN+rVV10": -13.2, "r²SCAN": -9.8, "PBEsol": -10.5, "LDA": -12.4, "HSE06": -7.0, "methods_agree_on_the_sign": "yes"}, "tetragonal (P4₂/nmc)": {"r²SCAN+rVV10": 24.6, "r²SCAN": 25.8, "PBEsol": 23.7, "LDA": 9.0, "HSE06": 27.7, "methods_agree_on_the_sign": "yes"}}, "lowest_of_these": {"r²SCAN+rVV10": "monoclinic", "r²SCAN": "monoclinic", "PBEsol": "monoclinic", "LDA": "monoclinic", "HSE06": "monoclinic"}, "r²SCAN+rVV10_over_the_polar_phase_in_two_other_quasi_random_arrangements_searched_once_meV_per_formula_unit": [{"monoclinic": -34.0, "antipolar": -16.0, "tetragonal": 26.9, "Pbcn": 107.7}, {"monoclinic": -37.4, "antipolar": -12.5, "tetragonal": 18.1, "Pbcn": 106.7}], "changes": {"from": "Hf0.5Zr0.5O2, stress-free", "the monoclinic (P2₁/c) phase's energy over the polar phase's, in meV per formula unit": {"r²SCAN+rVV10": 5.0, "r²SCAN": 6.2, "PBEsol": 6.1, "LDA": 5.9, "HSE06": 5.7, "methods_agree_on_the_sign": "yes"}, "the antipolar orthorhombic (Pbca) phase's energy over the polar phase's, in meV per formula unit": {"r²SCAN+rVV10": 3.6, "r²SCAN": 3.2, "PBEsol": 3.5, "LDA": 3.5, "HSE06": 3.5, "methods_agree_on_the_sign": "yes"}, "the tetragonal (P4₂/nmc) phase's energy over the polar phase's, in meV per formula unit": {"r²SCAN+rVV10": -29.3, "r²SCAN": -30.6, "PBEsol": -26.8, "LDA": -30.2, "HSE06": -26.5, "methods_agree_on_the_sign": "yes"}, "the polar phase's gap, in eV": {"r²SCAN+rVV10": -0.7, "r²SCAN": -0.62, "PBEsol": -0.53, "LDA": -0.59, "HSE06": -0.68, "methods_agree_on_the_sign": "yes"}, "the polar phase's last filled and first empty levels, in eV": {"HSE06": [0.01, -0.67]}}, "phases": {"polar orthorhombic (Pca2₁)": {"search": "PET-MAD relaxed 91 starts, of which 91 kept this phase, and r²SCAN+rVV10 refined 18.", "r²SCAN+rVV10": {"a_b_c_A": [5.251, 5.05, 5.084], "volume_per_cation_site_A3": 33.71, "by_element": {"Y": {"coordination": 6.8, "bond_A": 2.262, "bader_charge_e": 2.25}, "Hf": {"coordination": 6.7, "bond_A": 2.131, "bader_charge_e": 2.73}, "Zr": {"coordination": 6.6, "bond_A": 2.142, "bader_charge_e": 2.69}, "Sc": {"coordination": 5.8, "bond_A": 2.116, "bader_charge_e": 2.1}, "O": {"coordination": 3.4, "bond_A": 2.137, "bader_charge_e": -1.36}}, "mean_anion_shifts_from_fluorite_A": {"tetragonal_along_a": 0.342, "polar_along_c": 0.272, "antipolar_along_c": 0.269}, "rms_shift_from_the_pure_phase_A": 0.09}, "r²SCAN": {"a_b_c_A": [5.267, 5.061, 5.099]}, "PBEsol": {"a_b_c_A": [5.243, 5.044, 5.077]}, "LDA": {"a_b_c_A": [5.197, 5.007, 5.035]}, "gap_eV": {"r²SCAN+rVV10": 3.88, "r²SCAN": 3.96, "PBEsol": 3.5, "LDA": 3.46, "HSE06": 5.04}, "lowest_sites_found": [{"what": "anion vacancy", "bonded_sites": ["Hf", "Sc", "Zr"], "nearest_dopant_A": 2.0}]}, "monoclinic (P2₁/c)": {"search": "PET-MAD relaxed 91 starts, of which 91 kept this phase, and r²SCAN+rVV10 refined 18.", "r²SCAN+rVV10": {"a_b_c_A": [5.276, 5.125, 5.212], "angles_deg": [90.0, 90.0, 99.2], "volume_per_cation_site_A3": 34.79, "by_element": {"Y": {"coordination": 6.7, "bond_A": 2.251, "bader_charge_e": 2.24}, "Hf": {"coordination": 6.7, "bond_A": 2.127, "bader_charge_e": 2.72}, "Zr": {"coordination": 6.6, "bond_A": 2.138, "bader_charge_e": 2.68}, "Sc": {"coordination": 5.9, "bond_A": 2.111, "bader_charge_e": 2.09}, "O": {"coordination": 3.4, "bond_A": 2.135, "bader_charge_e": -1.35}}}, "r²SCAN": {"a_b_c_A": [5.31, 5.148, 5.211], "angles_deg": [90.0, 90.0, 99.4]}, "PBEsol": {"a_b_c_A": [5.283, 5.127, 5.199], "angles_deg": [90.0, 90.0, 99.6]}, "LDA": {"a_b_c_A": [5.229, 5.082, 5.165], "angles_deg": [90.0, 90.0, 99.5]}, "gap_eV": {"r²SCAN+rVV10": 4.0, "r²SCAN": 4.05, "PBEsol": 3.58, "LDA": 3.54, "HSE06": 5.16}, "last_filled_and_first_empty_levels'_shifts_from_the_polar_phase_eV": {"HSE06": [-0.01, 0.12]}, "lowest_sites_found": [{"what": "anion vacancy", "bonded_sites": ["Hf", "Sc", "Zr"], "nearest_dopant_A": 2.1}]}, "antipolar orthorhombic (Pbca)": {"search": "PET-MAD relaxed 91 starts, of which 91 kept this phase, and r²SCAN+rVV10 refined 18.", "r²SCAN+rVV10": {"a_b_c_A": [5.242, 5.023, 5.086], "volume_per_cation_site_A3": 33.48, "by_element": {"Y": {"coordination": 6.8, "bond_A": 2.262, "bader_charge_e": 2.25}, "Hf": {"coordination": 6.8, "bond_A": 2.133, "bader_charge_e": 2.73}, "Zr": {"coordination": 6.7, "bond_A": 2.146, "bader_charge_e": 2.69}, "Sc": {"coordination": 5.9, "bond_A": 2.119, "bader_charge_e": 2.09}, "O": {"coordination": 3.4, "bond_A": 2.139, "bader_charge_e": -1.36}}}, "r²SCAN": {"a_b_c_A": [5.252, 5.038, 5.101]}, "PBEsol": {"a_b_c_A": [5.235, 5.018, 5.079]}, "LDA": {"a_b_c_A": [5.195, 4.979, 5.036]}, "gap_eV": {"r²SCAN+rVV10": 3.98, "r²SCAN": 4.06, "PBEsol": 3.6, "LDA": 3.56, "HSE06": 5.14}, "last_filled_and_first_empty_levels'_shifts_from_the_polar_phase_eV": {"HSE06": [-0.11, -0.01]}, "lowest_sites_found": [{"what": "anion vacancy", "bonded_sites": ["Hf", "Sc", "Zr"], "nearest_dopant_A": 2.0}]}, "tetragonal (P4₂/nmc)": {"search": "PET-MAD relaxed 91 starts, of which 91 kept this phase, and r²SCAN+rVV10 refined 18.", "r²SCAN+rVV10": {"a_b_c_A": [5.173, 5.071, 5.074], "volume_per_cation_site_A3": 33.27, "by_element": {"Y": {"coordination": 7.7, "bond_A": 2.315, "bader_charge_e": 2.26}, "Hf": {"coordination": 6.6, "bond_A": 2.141, "bader_charge_e": 2.74}, "Zr": {"coordination": 6.8, "bond_A": 2.157, "bader_charge_e": 2.7}, "Sc": {"coordination": 6.0, "bond_A": 2.138, "bader_charge_e": 2.12}, "O": {"coordination": 3.4, "bond_A": 2.152, "bader_charge_e": -1.36}}, "rms_shift_from_the_pure_phase_A": 0.1, "share_of_Hf_and_Zr_with_eight_bonds_of_those_that_vacancies_allow": 1}, "r²SCAN": {"a_b_c_A": [5.22, 5.113, 5.091]}, "PBEsol": {"a_b_c_A": [5.158, 5.064, 5.066]}, "LDA": {"a_b_c_A": [5.093, 5.023, 5.026]}, "gap_eV": {"r²SCAN+rVV10": 4.55, "r²SCAN": 4.51, "PBEsol": 4.08, "LDA": 4.06, "HSE06": 5.7}, "last_filled_and_first_empty_levels'_shifts_from_the_polar_phase_eV": {"HSE06": [-0.11, 0.55]}, "lowest_sites_found": [{"what": "anion vacancy", "bonded_sites": ["Hf", "Sc", "Zr", "Zr"], "nearest_dopant_A": 2.1}]}, "non-polar orthorhombic (Pbcn)": {"search": "PET-MAD relaxed 91 starts, of which 91 kept this phase, and r²SCAN+rVV10 refined 18.", "not_found": "In r²SCAN+rVV10 it relaxed to a structure nearer to the polar phase. It ended 0.09 Å rms from the pure polar phase, with 0 atoms over 0.7 Å from its sites, and 6% of the way to another variant of it. That end lies at +1.6 meV per formula unit from the polar phase."}}, "r²SCAN+rVV10_structure_of_the_polar_phase": {"cell_A": [[10.503, 0.0, 0.0], [0.0, 10.1, 0.0], [0.0, 0.0, 10.168]], "fractional_positions": {"Y": "0.0120 0.0044 0.0024", "Hf": "0.0167 0.0098 0.4979; 0.9828 0.2405 0.7491; 0.0172 0.5088 0.5015; 0.9823 0.7430 0.2500; 0.2649 0.2437 0.4998; 0.2668 0.7430 0.5016; 0.5017 0.2360 0.2602; 0.4857 0.2403 0.7509; 0.5128 0.5086 0.9984; 0.5134 0.5100 0.4970; 0.4815 0.7398 0.2481; 0.7338 0.0089 0.7518; 0.7665 0.2425 0.0003; 0.7687 0.2413 0.5021; 0.7664 0.7372 0.9961", "Zr": "0.9870 0.2463 0.2496; 0.0170 0.5083 0.0014; 0.9828 0.7402 0.7497; 0.2352 0.0112 0.2529; 0.2327 0.0057 0.7442; 0.2594 0.2333 0.9830; 0.2346 0.5074 0.7482; 0.2648 0.7403 0.9982; 0.5162 0.0072 0.0038; 0.5161 0.0051 0.5023; 0.4858 0.7403 0.7501; 0.7406 0.0072 0.2504; 0.7322 0.5109 0.2494; 0.7329 0.5064 0.7485; 0.7660 0.7420 0.5007", "Sc": "0.2236 0.5305 0.2607", "O": "0.1417 0.1506 0.1268; 0.1186 0.1484 0.3756; 0.1316 0.1455 0.6213; 0.1207 0.1477 0.8664; 0.0832 0.4078 0.1779; 0.1811 0.4119 0.4334; 0.0646 0.4097 0.6804; 0.1855 0.4098 0.9308; 0.1267 0.6552 0.1260; 0.1146 0.6507 0.3781; 0.1352 0.6436 0.6244; 0.1161 0.6395 0.8742; 0.0693 0.9132 0.1995; 0.1883 0.9158 0.4381; 0.0644 0.9095 0.6772; 0.1884 0.9042 0.9210; 0.3855 0.1394 0.1272; 0.3714 0.1092 0.3755; 0.3850 0.1085 0.6243; 0.3679 0.0999 0.8733; 0.4245 0.3478 0.4144; 0.3162 0.3375 0.6790; 0.4283 0.3417 0.9282; 0.3793 0.6013 0.1259; 0.3661 0.6125 0.3763; 0.3839 0.6045 0.6239; 0.3674 0.6053 0.8739; 0.3216 0.8477 0.1746; 0.4340 0.8412 0.4277; 0.3194 0.8389 0.6776; 0.4378 0.8377 0.9321; 0.6388 0.1444 0.1291; 0.6224 0.1426 0.3807; 0.6356 0.1450 0.6286; 0.6136 0.1441 0.8788; 0.5547 0.4072 0.1764; 0.6770 0.4046 0.4254; 0.5638 0.4066 0.6742; 0.6789 0.4074 0.9291; 0.6296 0.6447 0.1247; 0.6137 0.6441 0.3745; 0.6322 0.6417 0.6236; 0.6172 0.6429 0.8750; 0.5658 0.9135 0.1853; 0.6850 0.9097 0.4312; 0.5664 0.9103 0.6816; 0.6833 0.9106 0.9321; 0.8811 0.1156 0.1309; 0.8693 0.1074 0.3781; 0.8842 0.1043 0.6250; 0.8599 0.1122 0.8714; 0.8182 0.3482 0.1770; 0.9306 0.3437 0.4297; 0.8167 0.3395 0.6783; 0.9353 0.3382 0.9309; 0.8810 0.6065 0.1245; 0.8657 0.6060 0.3739; 0.8833 0.6047 0.6239; 0.8644 0.5974 0.8741; 0.8193 0.8421 0.1732; 0.9327 0.8414 0.4300; 0.8138 0.8397 0.6807; 0.9281 0.8270 0.9244"}}, "notes_on_the_results": {"doubts": ["Of the Hf and Zr that could have eight bonds in the tetragonal cell, fewer keep them in r²SCAN (57%) than in r²SCAN+rVV10 (100%). So that cell has distorted there, and part of the difference between the functionals is one of structure."]}, "run_times": ["one phase's search with PET-MAD, and its r²SCAN+rVV10 relaxations in our DFT code, 20 runs (95 atoms): 392 to 4,226 s each on 8 vCPUs (AMD EPYC, Intel Xeon).", "tighter r²SCAN+rVV10 relaxations of the phases in our DFT code, 14 runs (95 atoms): 61 to 165 s each on 8 vCPUs (AMD EPYC, Intel Xeon).", "r²SCAN+rVV10 single points in our DFT code, with a search for lower electronic states and Bader charges (95 atoms): 1,999 s on 8 vCPUs (Intel Xeon).", "the phases, bands and saddle relaxed again in r²SCAN, in our DFT code, with steps from PET-MAD (95 atoms): 1,484 s on 8 vCPUs (AMD EPYC).", "tighter r²SCAN relaxations of the phases in our DFT code (95 atoms): 551 s on 8 vCPUs (Intel Xeon).", "r²SCAN single points in our DFT code, with a search for lower electronic states (95 atoms): 1,344 s on 8 vCPUs (Intel Xeon).", "the phases, bands and saddle relaxed again in PBEsol, in our DFT code, with steps from PET-MAD (95 atoms): 1,939 s on 8 vCPUs (Intel Xeon).", "tighter PBEsol relaxations of the phases in our DFT code (95 atoms): 161 s on 8 vCPUs (Intel Xeon).", "PBEsol single points in our DFT code, with a search for lower electronic states (95 atoms): 196 s on 8 vCPUs (AMD EPYC).", "the phases, bands and saddle relaxed again in LDA, in our DFT code, with steps from PET-MAD (95 atoms): 2,219 s on 8 vCPUs (AMD EPYC).", "tighter LDA relaxations of the phases in our DFT code (95 atoms): 146 s on 8 vCPUs (Intel Xeon).", "LDA single points in our DFT code, with a search for lower electronic states (95 atoms): 178 s on 8 vCPUs (Intel Xeon).", "HSE06 single points in our DFT code, with a search for lower electronic states (95 atoms): 6,201 s on 16 vCPUs (Intel Xeon).", "r²SCAN+rVV10 single points in our DFT code, with a search for lower electronic states, 3 runs (95 atoms): 265 to 484 s each on 8 vCPUs (AMD EPYC 9755, Intel Xeon).", "HSE06 single points in our DFT code, with a search for lower electronic states (95 atoms): 77 s on one H100."]}